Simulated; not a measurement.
{"formula": "MgPd3H", "space_group": "Pm-3m", "property": "optical response and colour of a metal", "method": {"name": "r²SCAN", "program": "dft", "known_error": "In our tests on 21 metals, its reflectance near 633 nm missed the measured one by 4 percentage points in the median, but by 19 to 28 in copper, TiN and AuAl₂, and in an earlier test by 38 in VN."}, "notes": ["The spectrum is that of independent particles, without local fields or spin–orbit coupling. The free electrons' damping isn't calculated, but taken as 0.1 eV. The transitions between bands are smeared by 0.1 eV, and their lifetimes, which would smooth peaks and dips, are left out.", "A reflectance is a flat surface's at normal incidence, and the colour is that of its mirror reflection in daylight. They and ε are means over polarisations. The film is free-standing and has that mean ε, and the sunlight is AM1.5G. The sphere is far smaller than the wavelength, and a value for a range is a mean over photon energy.", "The lowest plasmon is taken as the first energy at which ε₁ rises through zero with an ε₂ under 2, or under 5 if that zero is sharp. The strongest peak of energy loss can lie far higher. Over 8 eV ε₁ often grazes zero, so the plasmon can be many eV wide, and another zero could have counted. Its energy hasn't been tested against measurement."], "values": {"unscreened_plasma_energy_of_free_electrons_eV": 5.3, "lowest_plasmon_eV": 16.99, "interband_onset_eV": null, "reflectance_percent": {"450 nm": 53, "550 nm": 54, "633 nm": 54, "650 nm": 54}, "permittivity_at_633_nm": {"ε1": 0.54, "ε2": 21}, "interband_ε2": {"0.5 eV": 8.9, "0.75 eV": 12, "1 eV": 9.8, "1.25 eV": 20, "1.5 eV": 19, "2 eV": 21, "3 eV": 12, "5 eV": 3.4}, "colour_CIELAB": {"L*": 79, "a*": 0, "b*": 1, "C*": 1}, "sunlight_absorbed_by_an_opaque_piece_percent": 43, "daylight_through_a_10_nm_film_percent": 24, "absorption_of_a_small_sphere_in_water_um2_per_um3": {"400 to 700 nm": 17, "700 to 1350 nm": 7.2}, "mean_interband_ε2_from_800_to_2500_nm": 14}, "structure": {"cell": {"a": 3.99}, "sites": [["Mg", "1a", 0, 0, 0], ["Pd", "3c", 0, 0.5, 0.5], ["H", "1b", 0.5, 0.5, 0.5]], "relaxed_in": "r²SCAN", "starting_structure": "a calculated one, made by putting other elements into a structure from the Materials Project or the Crystallography Open Database and relaxing it with the learned potential PET-OMat"}, "ground_state": {"method": "r²SCAN", "program": "dft", "energy_above_hull_meV_per_atom": 0, "magnetic_order": "none"}, "notes_on_the_results": {"notes": ["The mean ε₁ first rises through zero at 1.08 eV, but with an ε₂ of 13 that is too damped to count as a plasmon. The lowest zero that is sharp, or has little loss, is the plasmon at 16.99 eV.", "Up to 8 eV, the mean ε₂ of the transitions between bands has a local peak of 21 at 1.9 eV. It is already over 1 at 0.3 eV, the lowest energy that is looked at, so no onset is given. A clear window, in which it stays under 1 just above the plasmon, is looked for only where the plasmon lies under 5 eV.", "Between 0.5 and 5 eV, a small sphere of it in water absorbs with its most prominent peak at 4.84 eV, where its cross-section for each volume is 101 μm² per μm³ and ε is −1.3 + 3.8i. The sphere's plasmon needs ε₁ near −3.5 and a small ε₂."]}, "run_times": {"this_property": ["r²SCAN single point with independent-particle optics (5 atoms, 11×11×11 k-mesh, 69 bands, k·p interpolation between the k-points): 25 s on 4 vCPUs (Intel Xeon)."]}}